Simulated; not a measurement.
{"formula": "ZrFe3Zn9", "space_group": "C2/m", "property": "plasma frequency and Fermi velocity", "method": {"name": "r²SCAN", "program": "The DFT code and BoltzTraP2 26.3.1", "known_error": "In our tests on 28 metals, its plasma frequencies missed the measured ones by 13% in the median and were mostly too high, most of all in the magnets Fe and FeSn, at 1.7 and 2.6 times the measured."}, "notes": ["BoltzTraP2 interpolated the bands from 318 irreducible k-points. The sums over the Fermi surface are at 300 K, without spin–orbit coupling. The plasma frequency is Drude's, unscreened. All electrons are taken to have one mean free path λ, which isn't calculated. Correlations that make electrons heavier are left out.", "These are the figures of the magnetic order that is given, and can change much with that order.", "The remaining notes are on the crystal's structure and ground state.", "r²SCAN puts the magnetic metals Cr, Fe and Co too low in energy beside many of their compounds, so one that has been made can seem unstable, most of all where that element is among its competing phases.", "r²SCAN can give a metal moments that are too large, or that the real one lacks, and can choose the wrong order."], "structure": {"cell": {"a": 5.024, "b": 12.151, "c": 6.521, "beta": 111.74}, "sites": [["Zr", "2a", 0, 0, 0], ["Fe", "2c", 0, 0, 0.5], ["Fe", "4e", 0.25, 0.25, 0], ["Zn", "2d", 0, 0.5, 0.5], ["Zn", "8j", 0.1095, 0.3905, 0.217], ["Zn", "8j", 0.1577, 0.1722, 0.3398]], "relaxed_in": "r²SCAN", "starting_structure": "a calculated one from the Alexandria database"}, "values": {"plasma_frequency_eV": 2.92, "rms_fermi_velocity_1e5_m_per_s": 3.45, "resistivity_times_mean_free_path_1e-16_ohm_m2": 21.4, "lowest_plasma_frequency_eV": 2.77, "highest_plasma_frequency_eV": 3.12, "resistivity_times_mean_free_path_along_best_axis_1e-16_ohm_m2": 19.2, "resistivity_times_mean_free_path_along_worst_axis_1e-16_ohm_m2": 23.9, "spin_polarisation_of_current_percent": -3}, "ground_state": {"method": "r²SCAN", "program": "dft", "energy_above_hull_meV_per_atom": 76, "magnetic_order": "ferrimagnetic"}, "notes_on_the_results": {"notes": ["The plasma frequency is 3.12 eV at 17° from [10−1], 2.85 along [101] and 2.77 along b, with a root mean square of 2.92.", "The resistivity times λ is 19.2 × 10⁻¹⁶ Ω m² along [10−1], 21.5 at 14° from [101] and 23.9 along b, with a harmonic mean of 21.4.", "The mean plasma frequency is 2.03 eV for the majority spin and 2.10 eV for the minority spin, which add in squares. In these sums the two spins have 0.16 and 0.23 states per eV and atom, with root-mean-square velocities of 3.73 and 3.25 × 10⁵ m/s. With one relaxation time, the current's spin polarisation is 3%, in favour of the minority spin."]}, "run_times": {"this_property": ["r²SCAN single point with band energies, 3 runs (13 atoms, 480 k-points, spin-polarised): from 31 s (bands at 318 k-points) to 79 s (bands at 320 k-points) on 16 vCPUs, summing to 2.6 min.", "BoltzTraP2, band interpolation and Boltzmann transport, 2 runs (13 atoms, 13 bands): 4 s (124 irreducible k-points) and 4 s (318 irreducible k-points) on 4 vCPUs (AMD EPYC).", "Together these used 43 vCPU-minutes."]}}